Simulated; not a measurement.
{"formula": "KBi3O4I2", "space_group": "Amm2", "property": "spin–orbit splittings at the band edges", "method": {"name": "r²SCAN with spin–orbit coupling", "program": "dft", "known_error": "In our tests on 11 semiconductors with no atom heavier than tellurium, r²SCAN's split-off energies were typically 5% under the measured ones (in Carrier and Wei, arXiv:cond-mat/0403409), while its gaps are usually too narrow, and its spin splittings have had only one test against measurement (Sakano et al., arXiv:1205.3005)."}, "notes": ["The bands, and so the gap, were made self-consistent with spin–orbit coupling, with no atom moved.", "Coordinates of k are in the reciprocal axes of the conventional cell.", "The remaining notes are on the crystal's structure and ground state.", "With spin–orbit coupling a gap in r²SCAN is usually too narrow, so it needn't be nearer the real one than the gap without."], "caution": "The crystal's structure or ground state is in some doubt; see the notes after the results.", "values": {"r²SCAN_gap_without_the_coupling_eV": 2.22, "r²SCAN_gap_with_the_coupling_eV": 1.63, "valence_top_at": "near k = (0.49, 0.51, 0.1)", "conduction_bottom_at": "near k = (0, 0.08, 1)", "valence_spin_splitting_meV": 5, "valence_spin_splitting_coefficient_α_eV_Å": 0.07, "conduction_spin_splitting_meV": 330, "conduction_spin_splitting_coefficient_α_eV_Å": 1.9}, "structure": {"cell": {"a": 5.727, "b": 5.721, "c": 13.949}, "sites": [["K", "2a", 0, 0, 0], ["Bi", "2a", 0, 0, 0.3078], ["Bi", "2b", 0.5, 0, 0.4611], ["Bi", "2b", 0.5, 0, 0.8076], ["O", "8f", 0.2631, 0.2363, 0.382], ["I", "2a", 0, 0, 0.6543], ["I", "2b", 0.5, 0, 0.1405]], "relaxed_in": "r²SCAN", "starting_structure": "a calculated one, made by putting other elements into a structure from the Materials Project or the Crystallography Open Database and relaxing it with the learned potential PET-OMat"}, "ground_state": {"method": "r²SCAN", "program": "dft", "energy_above_hull_meV_per_atom": 17, "magnetic_order": "none"}, "notes_on_the_results": {"notes": ["Without the coupling, neither edge is a threefold level that lies clear of the other bands, so no split-off energy is given.", "Spins at the valence edge: the band's two branches lie 5.5 meV apart. The edge lies 0.179 Å⁻¹ from the zone-boundary point k = (0.5, 0.5, 0.5), where time reversal makes them meet, and 2.1 meV higher than the band there. Near that point they part by 2αk, with a linear coefficient α of 0.07 eV Å roughly along [0 1 0], 0.06 along [1 0 0], and next to nothing at right angles to both. The edge was found in a direction in which α is under 0.05 eV Å. The spins mix Rashba's pattern with Dresselhaus's. Their component along any one axis makes up at most 59% of their squared length, with each direction of k weighted by its splitting squared. Rashba's pattern makes up 79% of the spins' squared length, with the same weights.", "Spins at the conduction edge: the band's two branches lie 333 meV apart. The edge lies 0.091 Å⁻¹ from the zone-boundary point k = (0, 0, 1), where time reversal makes them meet, and 86 meV lower than the band there. Near that point they part by 2αk, with a linear coefficient α of 1.90 eV Å across [0 0 1] and next to nothing along it. The spins circle round the point at right angles to k, in Rashba's pattern. Their component along any one axis makes up at most 56% of their squared length, with each direction of k weighted by its splitting squared. But the spin–orbit field that splits the branches keeps less to one axis than the spins do, since they follow it more fully along some axes than along others. The field's share, which is the largest α² over the sum of α² along α's three principal axes, is 51%, and counts as the overall share. Rashba's pattern makes up 100% of the spins' squared length, with the same weights.", "The remaining notes are on the crystal's structure and ground state.", "Another structure of this formula, one built by analogy with a form of LiBi₃O₄I₂, in space group Cmcm, lies 6 meV per atom below the crystal.", "Without spin–orbit coupling, a wide gap in r²SCAN of an oxide of Bi is typically within about 10% of the measured edge of absorption."]}, "run_times": {"this_property": ["r²SCAN+SOC single point with band energies (10 atoms, 36 k-points, with a search for the band edges over many further k-points): 46 s on 16 vCPUs (Intel Xeon)."]}}